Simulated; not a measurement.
{"formula": "Na2SnBr6", "space_group": "P-31m", "property": "band gap", "method": {"name": "HSE06, without phonons or spin–orbit coupling, but for the values that name the coupling", "program": "dft", "known_error": "In our tests on 31 oxides and halides of Zn, Cd, Ga, In, Ge, Sn or Sb, HSE06's gap was nearly always narrower than the measured one, by 0.55 eV on average."}, "notes": ["The change that spin–orbit coupling makes to the gap is from HSE06 made self-consistent with it."], "structure": {"cell": {"a": 7.082, "c": 6.402}, "sites": [["Na", "2c", "1/3", "2/3", 0], ["Sn", "1a", 0, 0, 0], ["Br", "6k", 0.3017, 0, 0.2405]], "relaxed_in": "r²SCAN+rVV10", "starting_structure": "a calculated one, made by putting other elements into a structure from the Materials Project or the Crystallography Open Database and relaxing it with the learned potential PET-OMat"}, "values": {"band_gap_eV": 2.95, "gap_type": "direct", "valence_top_at": "Γ", "conduction_bottom_at": "Γ", "least_direct_gap_eV": 2.95, "band_gap_with_spin_orbit_eV": 2.84, "least_direct_gap_with_spin_orbit_eV": 2.84}, "ground_state": {"method": "r²SCAN+rVV10", "program": "dft", "energy_above_hull_meV_per_atom": 8, "band_gap_eV": 2.24, "band_gap_with_spin_orbit_eV": 2.15, "magnetic_order": "none"}, "notes_on_the_results": {"notes": ["The remaining notes are on the crystal's structure and ground state.", "The crystal lies 8 meV per atom above another structure of this formula, one built by analogy with a form of K₂SnBr₆, in space group P2_1/c."]}, "run_times": {"this_property": ["HSE06 single point with band energies (9 atoms, 4×4×4 k-mesh, bands at 3 k-points): 16 s on 16 vCPUs (AMD EPYC).", "HSE06 single point (9 atoms, 3×3×3 k-mesh): 5 s on 16 vCPUs (AMD EPYC).", "HSE06+SOC single point (9 atoms, 3×3×3 k-mesh): 39 s on 16 vCPUs (Intel Xeon).", "Together these used 16 vCPU-minutes."]}}